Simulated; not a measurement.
{"property": "migration barrier of a dopant or an impurity", "host": "BeO", "host_structure": "wurtzite", "guest": "Ru", "defect": "interstitial Ru", "charge": 2, "unpaired_electrons": 0, "choice_of_charge": "A rough first look in r²SCAN tried the charges +4, +3, +2 and +1. This one was taken as the lowest of those over part of the gap. It needn't be the stable one at a given Fermi level.", "definition": "The highest point of the lowest path that was found on which the guest can travel without end in at least one direction, counted from the defect's lowest form (a form is a relaxed local minimum), at a fixed charge and spin. As for diffusion in equilibrium, the path needn't pass through that form, though a guest that starts there has to get out of it first. The guest may take a host atom's site while that atom stays beside it (within 3.3 Å for the lowest form, unless the path has a lower one, and about 4.6 Å on the way, or 0.3 Å more in the larger cell). It leaves out the energy to form the defect, and any trapping at others.", "method": "Plane-wave PAW DFT in our DFT code, on the host's r²SCAN lattice, with the supercell fixed and all atoms free. Forms were relaxed from many starts and joined by climbing-image elastic bands, in r²SCAN at 420 eV, in 144 sites with one mean-value k-point. The search then went on from its low forms and hops in 432 sites with the Γ point. In all it took 162 relaxations and 152 bands in r²SCAN. r²SCAN's barrier is from single points on the deciding structures, at 520 eV with one mean-value k-point. HSE06's adds to each of those the change from r²SCAN to HSE06 in the 144-site cell, where both relaxed the forms and the bands. HSE06 had no search of its own. The barrier has no spin polarisation. Single points at 420 eV, with the searches' k-points, then tested the lowest form and the highest saddle against r²SCAN's triplet and, if that lay under 2.5 eV above, against a start with opposite spins. Warnings about magnetism can come from those. A charged cell has a uniform background, and no correction, which would nearly cancel in a barrier. There is no zero-point, thermal, spin–orbit or added dispersion term.", "known_errors": "Against measured barriers of interstitials, r²SCAN missed 13 in covalent semiconductors, mostly silicon, by 0.11 eV on average (at worst 0.75 too low); 5 of H, Li and He in TiO₂, SnO₂ and In₂O₃ by 0.42 eV on average (at worst 1.15 too low); and 10 loosely measured ones, most in nitrides, by 0.43 eV on average (at worst 1.15 too low). HSE06 did about as well. None was of a halogen or in HfO₂, ZrO₂ or Al₂O₃, and a measured barrier can include trapping or be along a harder direction. The search can miss a lower form or path. A second one, with other random starts and twice the effort, moved 3 of 97 barriers by over 0.1 eV. VASP, on the same structures, came within 0.02 eV of 18 r²SCAN barriers of closed-shell defects in hosts with a gap, on average, and 0.11 at worst.", "migration_barrier_eV": {"r2SCAN": 3.14, "HSE06": 3.26}, "r2SCAN_barrier_is_for_travel": "in all three dimensions", "directions": {"about": "These are r²SCAN's as relaxed, and those by extent count from form A. Directions and planes are in the conventional cell, and stand for their equivalents, which together may span more dimensions than one path does. All but the lowest had a lighter search, and so are upper bounds.", "r2SCAN_barriers_by_extent_of_travel_eV": {"in all three dimensions": 3.14}}, "path": {"about": "Structures and energies here are r²SCAN's as relaxed, before the final single points, and energies count from form A. A letter stands for all of a form's copies by symmetry, and a hop may be taken either way. Up to five of the lowest forms are listed, with those on the path. Other atoms than those named may lie well off their sites.", "forms": {"A": {"r2SCAN_energy_eV": 0.0, "is": "Ru between the sites. Nearest to the guest are 6 O at 2.02 to 2.09 Å, 3 Be at 2.19 Å and at least 3 Be at 2.43 Å."}, "B": {"r2SCAN_energy_eV": 0.38, "is": "Ru between the sites. Nearest to the guest are 6 O at 2.00 to 2.10 Å, 3 Be at 2.09 to 2.20 Å and 2 Be at 2.43 Å."}, "C": {"r2SCAN_energy_eV": 0.85, "is": "Ru between the sites. Nearest to the guest are 6 O at 2.03 to 2.05 Å, 3 Be at 2.08 Å and at least 3 Be at 2.49 Å."}, "D": {"r2SCAN_energy_eV": 1.6, "is": "Ru 0.4 Å from a site of Be, with a displaced Be atom 2.2 Å from it. Nearest to the guest are 5 O at 1.96 to 2.17 Å and 1 Be at 2.16 Å."}, "E": {"r2SCAN_energy_eV": 1.98, "is": "Ru 0.4 Å from a site of Be, with a displaced Be atom 2.2 Å from it. Nearest to the guest are 5 O at 1.95 to 2.23 Å and 1 Be at 2.24 Å."}, "F": {"r2SCAN_energy_eV": 2.29, "is": "Ru 0.8 Å from a site of Be, with a displaced Be atom 2.1 Å from it. Nearest to the guest are 6 O at 1.92 to 2.26 Å, 2 Be at 2.09 to 2.16 Å and 2 Be at 2.38 to 2.39 Å."}, "G": {"r2SCAN_energy_eV": 2.42, "is": "Ru 0.8 Å from a site of Be, with a displaced Be atom 2.3 Å from it. Nearest to the guest are 2 O at 1.95 Å, 4 Be at 2.19 to 2.39 Å and 4 O at 2.19 to 2.29 Å."}, "H": {"r2SCAN_energy_eV": 2.7, "is": "Ru 0.9 Å from a site of Be, with a displaced Be atom 2.1 Å from it. Nearest to the guest are 2 O at 1.93 to 1.95 Å, 4 Be at 2.10 to 2.36 Å and 4 O at 2.21 to 2.25 Å."}, "I": {"r2SCAN_energy_eV": 2.93, "is": "Ru between the sites. Nearest to the guest are 1 O at 1.77 Å, 2 O at 2.04 to 2.05 Å and 1 Be at 2.05 Å."}}, "hops": [{"hop": 1, "between": ["I", "D"], "largest_moves": "Be by 1.1 Å and Ru by 1.0 Å", "r2SCAN_energies_along_it_eV": [2.93, 3.14, 2.85, 2.06, 1.6], "is_the_highest": true}, {"hop": 2, "between": ["I", "F"], "largest_moves": "Ru by 0.7 Å, Be by 0.7 Å, Be by 0.7 Å and Be by 0.6 Å", "r2SCAN_energies_along_it_eV": [2.93, 3.04, 2.68, 2.43, 2.29]}, {"hop": 3, "between": ["F", "G"], "largest_moves": "Be by 1.0 Å", "r2SCAN_energies_along_it_eV": [2.29, 2.46, 2.61, 2.53, 2.42]}, {"hop": 4, "between": ["G", "H"], "largest_moves": "Be by 1.0 Å", "r2SCAN_energies_along_it_eV": [2.42, 2.67, 2.95, 2.81, 2.7]}, {"hop": 5, "between": ["D", "H"], "largest_moves": "Ru by 1.1 Å", "r2SCAN_energies_along_it_eV": [1.6, 1.89, 2.42, 2.4, 2.8, 2.7]}], "a_sequence_of_hops_that_repeats": [1, 2, 3, 4, 5], "at_the_highest_saddle": "Nearest to the guest are 1 O at 1.79 Å, 3 O at 2.00 to 2.22 Å and 2 Be at 2.18 to 2.21 Å.", "r2SCAN_top_of_the_lowest_path_found_that_passes_through_A_as_relaxed_eV": 3.2}, "r2SCAN_as_relaxed_by_sites_in_the_supercell_eV": {"144": 3.18, "432": 3.14, "144, for the larger cell's form and saddle": 3.17}, "structures": {"about": "The cells are the host's r²SCAN ones. The atoms are those within 4.5 Å of the guest, in Å from it, as r²SCAN relaxed them. The saddle needn't lie beside the lowest form.", "space_group": "P6_3mc (186)", "conventional_cell_ang": [[2.69, 0.0, 0.0], [-1.345, 2.33, 0.0], [0.0, 0.0, 4.37]], "supercell_ang": [[0.0, 13.979, 0.0], [-12.106, 6.99, 0.0], [0.0, 0.0, 17.479]], "lowest_form": ["Ru 0.00 0.00 0.00", "O -1.32 -0.76 1.33", "O 0.00 1.52 1.33", "O 1.32 -0.76 1.33", "O -1.42 0.82 -1.29", "O 0.00 -1.64 -1.29", "O 1.42 0.82 -1.29", "Be 0.00 1.68 -1.41", "Be 1.46 -0.84 -1.41", "Be -1.46 -0.84 -1.41", "Be -1.40 0.81 1.81", "Be 0.00 -1.62 1.81", "Be 1.41 0.81 1.81", "Be -2.74 1.58 -0.56", "Be 0.00 -3.17 -0.56", "Be 2.74 1.58 -0.56", "O -2.68 1.55 1.08", "O 0.00 -3.09 1.08", "O 2.68 1.55 1.08", "Be 0.00 -1.65 -2.97", "Be -1.43 0.83 -2.97", "Be 1.43 0.83 -2.97", "O -2.76 -1.59 -1.20", "O 0.00 3.18 -1.20", "O 2.76 -1.59 -1.20", "Be -2.70 -1.56 1.63", "Be 0.00 3.11 1.63", "Be 2.70 -1.56 1.63", "O -1.38 -0.79 -3.25", "O 0.00 1.59 -3.25", "O 1.38 -0.79 -3.25", "O -1.37 0.79 3.40", "O 0.00 -1.58 3.40", "O 1.37 0.79 3.40", "Be -1.36 -0.79 3.87", "Be 0.00 1.57 3.87", "Be 1.36 -0.79 3.87", "Be -4.06 -0.77 -0.57", "Be -2.70 -3.13 -0.57", "Be -1.36 3.91 -0.57", "Be 2.70 -3.13 -0.57", "Be 1.36 3.91 -0.57", "Be 4.06 -0.77 -0.57", "O -4.03 -0.78 1.06", "O -2.69 -3.10 1.06", "O -1.34 3.88 1.06", "O 2.69 -3.10 1.06", "O 1.34 3.88 1.06", "O 4.03 -0.78 1.06", "O -4.04 0.78 -1.12", "O -1.35 -3.89 -1.12", "O -2.69 3.11 -1.12", "O 1.35 -3.89 -1.12", "O 2.69 3.11 -1.12", "O 4.04 0.78 -1.12", "Be -2.84 -1.64 -2.86", "Be 0.00 3.28 -2.86", "Be 2.84 -1.64 -2.86", "Be -4.04 0.77 1.62", "Be -1.35 -3.89 1.62", "Be -2.69 3.11 1.62", "Be 1.35 -3.89 1.62", "Be 2.69 3.11 1.62", "Be 4.04 0.77 1.62"], "highest_saddle": ["Ru 0.00 0.00 0.00", "O -0.49 1.57 0.72", "O 1.15 -1.63 0.21", "O -0.33 -0.72 -1.93", "Be -0.64 -1.47 1.47", "Be -0.41 1.00 -1.93", "O -1.74 -1.34 0.32", "O 2.09 0.93 0.30", "Be 1.12 -1.53 -1.46", "Be 0.97 2.01 1.02", "Be 2.34 -0.65 0.88", "Be -1.77 -1.41 -1.40", "O -0.42 -0.59 2.68", "O 0.97 1.79 -1.93", "Be 2.28 0.97 -1.37", "Be -1.92 1.96 1.02", "O 2.33 -0.60 -1.91", "O -1.77 1.78 -1.90", "O -3.09 1.02 0.36", "Be -3.13 -0.52 0.90", "Be -0.43 1.05 3.10", "O 0.98 1.82 2.62", "Be 1.03 -3.07 0.83", "O 2.28 -0.57 2.51", "Be -3.09 0.99 -1.31", "Be 1.00 -1.34 3.15", "O 0.99 3.44 0.33", "O -3.06 -0.58 -1.85", "Be -1.81 -3.06 0.79", "O -1.83 1.82 2.64", "Be -0.37 -0.65 -3.63", "O 0.98 -3.02 -1.92", "Be 0.95 3.35 -1.32", "O -0.41 -3.71 0.31", "O -1.75 -2.94 -1.86", "O -1.83 3.44 0.34", "O 0.93 -2.88 2.49", "Be -1.84 -1.29 3.21", "O 3.67 -1.36 0.33", "Be 2.29 1.00 3.09", "Be -0.39 -3.73 -1.37", "Be -1.76 3.34 -1.31", "O -3.10 -0.54 2.55", "O -1.68 -2.81 2.44", "O -0.40 0.96 -3.97", "Be 1.01 1.80 -3.58", "Be 3.68 -1.37 -1.34", "Be 3.65 1.79 0.88", "Be -0.43 4.14 0.88", "Be 2.33 -0.59 -3.56", "Be -1.81 1.80 -3.56", "O 0.98 -1.39 -4.07", "O 3.62 1.75 -1.85", "O 2.35 -3.77 0.31"]}, "warnings_in_any_run_including_those_set_aside": {"cutoff_below_recommended": "The cutoff of 420 eV is below the recommended 500 eV.", "changed_orbitals": "An atom's p, d or f electrons moved to other orbitals or atoms between two SCF runs.", "neb_electronic_states": "The barrier may be based on energies from two different electronic states.", "neb_end_point": "The first end point is at least 0.104 eV higher than another geometry on the same side of the energy maximum, so the barrier from this end point is underestimated.", "barrier_in_doubt": "The barrier may be inaccurate.", "lost_moment": "An atom or the cell lost its initial magnetic moment."}, "run_times": ["a first look at one charge, with several r²SCAN relaxations side by side, in our DFT code (145 atoms): 385 s on 16 vCPUs (AMD EPYC).", "a stretch of the search, which is many r²SCAN relaxations and elastic bands, in our DFT code, 6 runs (145 to 433 atoms): 1,743 to 6,456 s each on 16 vCPUs (AMD EPYC).", "r²SCAN single point, in our DFT code, 3 runs (145 atoms): 20 to 23 s each on 16 vCPUs (AMD EPYC).", "r²SCAN single point, at the higher cutoff and on the finer mesh, in our DFT code, 6 runs (433 atoms): 84 to 106 s each on 16 vCPUs (AMD EPYC).", "relaxations in r²SCAN and then in HSE06, in our DFT code (145 atoms): 96 s on 16 vCPUs (AMD EPYC).", "elastic bands in r²SCAN and then in HSE06, with their ends' relaxations, in our DFT code, 5 runs (145 atoms): 302 to 1,068 s each on 16 vCPUs (AMD EPYC).", "HSE06 single point, in our DFT code (145 atoms): 67 s on 16 vCPUs (AMD EPYC).", "r²SCAN single points that test a closed shell against spin-polarised states, in our DFT code (433 atoms): 405 s on 16 vCPUs (AMD EPYC).", "r²SCAN and HSE06 single points that test a closed shell against spin-polarised states, in our DFT code, 2 runs (145 atoms): 458 to 463 s each on 16 vCPUs (AMD EPYC)."]}